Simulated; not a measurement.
{"formula": "Cs3IrBr7", "space_group": "P4/mbm", "property": "orbital make-up of the electronic states", "method": {"name": "r²SCAN+rVV10, with Löwdin's projections of the states", "program": "our DFT code", "known_error": "In our tests on 61 crystals, our DFT code and VASP agreed within 0.05 eV on a centre and 1 point on a share nine times in ten, but another choice of orbitals often changes a share by 10 to 60% of itself, and typically moves a centre by 0.1 eV, or by 0.3 for an early metal's d and 0.7 for a metal's p."}, "notes": ["Our DFT code projects the states on free atoms' orbitals, made orthogonal by Löwdin's method, and our own script averages over energy, so counts and shares are approximate.", "A shell's centre is the mean energy of the middle 80% of its filled states, over all its element's atoms, and its marks are the means around their 10% and 90% points. Its count includes its share of the bonds, so a formally empty shell has one too.", "Energies are from the valence-band top, and states are counted down to −12 eV, or −17 for Cs 5p and Br 4p. A shell may have gaps between its marks, so its centre is a mean and needn't be a level. Weight in a distant band can pull a mark far out, and the centre too.", "The shares of the highest filled and the lowest empty state are means over any states that are degenerate with them. Those within 0.3 eV can differ, since a flatter band nearby can outweigh that state.", "The rest of the states lies in shells that aren't named, such as most elements' outer s, or in no orbital, as between the atoms. Most metals' empty p shells aren't projected on, so their neighbours' counts and shares take in part of that weight.", "The empty d shell of Cs isn't projected on, so the other atoms' shares take in part of that weight.", "These states are calculated without spin–orbit coupling, which would split Br 4p, Cs 5p and Ir 5d.", "The remaining notes are on the crystal's structure and ground state.", "Without a U, the gap in r²SCAN+rVV10 of a compound with moments on an open d shell can be several times too narrow.", "The magnetic orders were compared without spin–orbit coupling, which is strong on Ir, and can change which is lowest.", "r²SCAN+rVV10 can choose the wrong magnetic order, or give one to a crystal that really has none."], "caution": "The crystal's structure or ground state is in some doubt; see the notes after the results.", "values": {"filled_shells": {"Cs 5p": {"electrons_per_atom": 6.0, "centre_eV": -6.92, "lower_mark_eV": -7.0, "upper_mark_eV": -6.7}, "Ir 5d": {"electrons_per_atom": 7.3, "centre_eV": -2.78, "lower_mark_eV": -4.6, "upper_mark_eV": -0.1}, "Br 4p": {"electrons_per_atom": 5.5, "centre_eV": -1.68, "lower_mark_eV": -4.2, "upper_mark_eV": -0.3}}, "shares_within_0.3_eV_of_the_valence_band_top_percent": {"Br 4p": 70, "Ir 5d": 28, "the rest": 2}, "shares_within_0.3_eV_of_the_conduction_band_bottom_percent": {"Ir 5d": 56, "Br 4p": 41, "the rest": 2}, "shares_of_the_highest_filled_state_percent": {"Br 4p": 60, "Ir 5d": 38, "the rest": 1}, "shares_of_the_lowest_empty_state_percent": {"Ir 5d": 58, "Br 4p": 39, "the rest": 3}}, "structure": {"cell": {"a": 10.367, "c": 7.361}, "sites": [["Cs", "2a", 0, 0, 0], ["Cs", "4h", 0.1776, 0.6776, 0.5], ["Ir", "2d", 0, 0.5, 0], ["Br", "2b", 0, 0, 0.5], ["Br", "4g", 0.1708, 0.6708, 0], ["Br", "8k", 0.3813, 0.8813, 0.2364]], "relaxed_in": "r²SCAN+rVV10", "starting_structure": "a calculated one from the Alexandria database"}, "ground_state": {"method": "r²SCAN+rVV10", "program": "our DFT code", "energy_above_hull_meV_per_atom": 45, "magnetic_order": "antiferromagnetic"}, "notes_on_the_results": {"notes": ["The highest energy at which Cs 5p holds most of the states is −6.77 eV, and the next band begins 1.60 eV above that.", "The remaining notes are on the crystal's structure and ground state.", "The ground state's band edges weren't searched for again with spin–orbit coupling, so its gap with that may be too wide.", "Spin–orbit coupling takes the ground state's largest spin moment from 0.53 to 0.28 μB."]}, "run_times": {"this_property": ["Our DFT code, r²SCAN+rVV10 single point with density of states (44 atoms, 3×3×3 k-mesh, 150-point k-mesh for the density of states, spin-polarised): 17 min on 16 vCPUs (Intel Xeon)."]}}